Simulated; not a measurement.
{"formula": "MnCoPtGa", "space_group": "F-43m", "property": "magnetocrystalline anisotropy and orbital moments", "method": {"name": "r²SCAN with spin–orbit coupling, by second variation with a local stand-in for r²SCAN's exchange–correlation kernel in the spins' response", "program": "dft", "known_error": "We haven't tested its orbital moments against measurements."}, "notes": ["Orbital moments are means over a site's atoms, within atomic spheres, in second variation, and positive where parallel to the atom's spin.", "The finest k-mesh has 729 points, with 43 empty bands and a smearing of 0.1 eV.", "The remaining notes are on the crystal's structure and ground state.", "r²SCAN can give a metal moments that are too large, or that the real one lacks, and can choose the wrong order."], "values": {"anisotropy_constant_MJ_per_m3": null, "spin_magnetisation_T": 1.11, "orbital_moments_μB": {"spins along a": {"Mn": 0.024, "Co": 0.023, "Pt": 0.028}}}, "structure": {"cell": {"a": 5.98}, "sites": [["Mn", "4a", 0, 0, 0], ["Co", "4c", 0.25, 0.25, 0.25], ["Pt", "4d", 0.75, 0.75, 0.75], ["Ga", "4b", 0.5, 0.5, 0.5]], "relaxed_in": "r²SCAN", "starting_structure": "a calculated one from the Open Quantum Materials Database"}, "ground_state": {"method": "r²SCAN", "program": "dft", "energy_above_hull_meV_per_atom": 0, "magnetic_order": "ferromagnetic"}, "notes_on_the_results": {"notes": ["Spin–orbit coupling is added to the collinear state by second variation. In r²SCAN the spin moments within atomic spheres are Mn 3.61, Co 1.51, Pt 0.22, Ga −0.07 μB.", "The crystal and its order are cubic, so to second order in the coupling no direction is favoured. The fourth-order constant that is left isn't calculated. In a metal it is usually some hundredths of a MJ/m³, but can be much more where an atom has a large orbital moment."]}, "run_times": {"this_property": ["r²SCAN single point with force-theorem magnetic anisotropy (4 atoms, 9×9×9 k-mesh, spin-polarised): 35 s on 4 vCPUs (AMD EPYC)."]}}